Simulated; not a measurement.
{"formula": "Tb2O2Se", "space_group": "P-3m1", "property": "electric field gradients and quadrupole couplings", "method": {"name": "r²SCAN", "program": "our DFT code", "known_error": "In our tests on 74 crystals, 83 quadrupole couplings of various elements lay typically 10% from the measured ones, and within 25% four times in five, though small ones can be far off."}, "notes": ["The gradients are for atoms at rest. Vzz is the tensor's principal value of largest size. A coupling is the size of eQVzz/h, for the isotope's tabulated quadrupole moment Q (Stone, IAEA, INDC(NDS)-0833, 2021).", "Any hyperfine field from the 4f moments of Tb is left out.", "The remaining notes are on the crystal's structure and ground state.", "Tb is calculated as trivalent, with its 4f electrons held in the core, so their moment and levels are left out. Its PAW file is pslibrary's, regenerated with an added f projector that was set by agreement with VASP.", "Tb's filled 4f level can really lie above the anions' bands, and narrow the gap greatly.", "The gap in r²SCAN is usually too narrow, unless a real 4f level lies inside it."], "structure": {"cell": {"a": 3.85, "c": 6.822}, "sites": [["Tb", "2d", "1/3", "2/3", 0.2907], ["O", "2d", "1/3", "2/3", 0.6253], ["Se", "1a", 0, 0, 0]], "relaxed_in": "r²SCAN", "starting_structure": "a calculated one from the Materials Project"}, "values": {"sites": {"Tb": {"Vzz_1e21_V_per_m2": null}, "O": {"Vzz_1e21_V_per_m2": -1.84, "asymmetry": 0.0, "Vzz_axis": "along c (towards a neighbouring Tb)", "isotope": "17O", "quadrupole_coupling_size_MHz": 1.14, "highest_NQR_line_MHz": 0.342}, "Se": {"Vzz_1e21_V_per_m2": 6.01, "asymmetry": 0.0}}}, "ground_state": {"method": "r²SCAN", "program": "our DFT code", "energy_above_hull_meV_per_atom": 0, "magnetic_order_without_4f_moments": "none"}, "notes_on_the_results": {"notes": ["In 10²¹ V/m², Vzz comes out as −0.23 (asymmetry 0.00) at Tb. That isn't given as a value, since the 4f electrons are frozen as a round shell, which leaves out their own gradient.", "By Löwdin's projections, O's p orbital along the axis of Vzz holds 1.68 electrons, and the two across it 1.65 each on average. These counts move charge from anions to cations, so they compare only between sites with like neighbours, and to about 0.03 electron. In our tests an imbalance of under 0.2 electron followed the gradient poorly."]}, "run_times": {"this_property": ["Our DFT code, r²SCAN single point with electric field gradients (5 atoms, 450 k-points): 12 s on 4 vCPUs (Intel Xeon).", "Our DFT code, r²SCAN single point (5 atoms, 450 k-points): 13 s on 4 vCPUs (Intel Xeon).", "Together these used 1.7 vCPU-minutes."]}}